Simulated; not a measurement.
{"formula": "Ca6Sn2NH", "space_group": "Fm-3m", "property": "Bader charges", "method": {"name": "r²SCAN, with Bader's analysis of the density", "program": "our DFT code", "known_error": "In our tests on over 100 crystals, our DFT code's and VASP's mean charges of an element differed by 0.01 e in the median, and by about 0.3 e at most, in perchlorates, where our DFT code's match a calculation with all the electrons."}, "notes": ["A Bader charge is not an oxidation state: in a salt it's usually smaller, and in an alloy it also counts how the atoms share the space.", "Our own script averages the atoms' charges, and gives any maximum of the density on a bond between two like atoms of a non-metal or metalloid to those atoms.", "The values leave out spin–orbit coupling."], "structure": {"cell": {"a": 9.816}, "sites": [["Ca", "24e", 0.2402, 0, 0], ["Sn", "8c", 0.25, 0.25, 0.25], ["N", "4a", 0, 0, 0], ["H", "4b", 0.5, 0.5, 0.5]], "relaxed_in": "r²SCAN", "starting_structure": "a calculated one from the Alexandria database"}, "values": {"mean_charges_e": {"Ca": 1.33, "Sn": -2.56, "N": -2.02, "H": -0.85}, "mean_basin_volumes_Å3": {"Ca": 15.2, "Sn": 56.5, "N": 18.4, "H": 13.5}}, "ground_state": {"method": "r²SCAN", "program": "our DFT code", "energy_above_hull_meV_per_atom": 0, "magnetic_order": "none"}, "notes_on_the_results": {"notes": ["The remaining notes are on the crystal's structure and ground state.", "At its size, the gap in r²SCAN is typically 20 to 40% too narrow, by our tests, and can be under half the real one."]}, "run_times": {"this_property": ["Our DFT code, r²SCAN single point with Bader charges (10 atoms, 6×6×6 k-mesh): 17 s on 4 vCPUs (Intel Xeon)."]}}